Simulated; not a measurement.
{"formula": "La11Fe4Ge6", "space_group": "C2/m", "property": "Bader charges", "method": {"name": "r²SCAN, with Bader's analysis of the density", "program": "our DFT code", "known_error": "In our tests on over 100 crystals, our DFT code's and VASP's mean charges of an element differed by 0.01 e in the median, and by about 0.3 e at most, in perchlorates, where our DFT code's match a calculation with all the electrons."}, "notes": ["Sites are numbered by element in the order of the structure's list, and are given only where an element's atoms differ by 0.05 e or more.", "A Bader charge is not an oxidation state: in a salt it's usually smaller, and in an alloy it also counts how the atoms share the space.", "Our own script averages the atoms' charges, and gives any maximum of the density on a bond between two like atoms of a non-metal or metalloid to those atoms.", "Electrons between the atoms, as in an electride, count as an atom's unless the density has a maximum there.", "The remaining notes are on the crystal's structure and ground state.", "r²SCAN puts the magnetic metals Cr, Fe and Co too low in energy beside many of their compounds, so one that has been made can seem unstable, most of all where that element is among its competing phases.", "r²SCAN can give a metal moments that are too large, or that the real one lacks, and can choose the wrong order."], "values": {"mean_charges_e": {"La": 1.2, "Fe": -0.64, "Ge": -1.78}, "charges_of_unlike_sites_e": {"La1": 1.0, "La2": 1.26, "La3": 1.25, "La4": 1.32, "La5": 1.12, "La6": 1.18, "Fe1": -0.59, "Fe2": -0.68, "Ge1": -1.81, "Ge2": -1.61, "Ge3": -1.93}, "mean_basin_volumes_Å3": {"La": 26.1, "Fe": 20.1, "Ge": 33.3}}, "structure": {"cell": {"a": 18.674, "b": 4.41, "c": 14.311, "beta": 105.45}, "sites": [["La", "2a", 0, 0, 0], ["La", "4i", 0.0964, 0, 0.2832], ["La", "4i", 0.1379, 0, 0.8468], ["La", "4i", 0.2195, 0, 0.603], ["La", "4i", 0.3414, 0, 0.8971], ["La", "4i", 0.4504, 0, 0.37], ["Fe", "4i", 0.0579, 0, 0.4781], ["Fe", "4i", 0.2476, 0, 0.041], ["Ge", "4i", 0.2646, 0, 0.2314], ["Ge", "4i", 0.3735, 0, 0.5454], ["Ge", "4i", 0.4885, 0, 0.1505]], "relaxed_in": "r²SCAN", "starting_structure": "a guess, made by putting other elements into another crystal's structure, and relaxing or resizing it with learned potentials"}, "ground_state": {"method": "r²SCAN", "program": "our DFT code", "energy_above_hull_meV_per_atom": 85, "magnetic_order": "ferrimagnetic"}, "run_times": {"this_property": ["Our DFT code, r²SCAN single point with Bader charges (21 atoms, 192 k-points, spin-polarised): 1.8 min on 16 vCPUs (AMD EPYC)."]}}